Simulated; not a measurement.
{"formula": "Li6AsS5I", "space_group": "Cc", "property": "second-order optical susceptibility", "method": {"name": "r²SCAN perturbation theory to third order, for the electrons at low frequency with the ions held", "program": "The DFT code, with our own scripts for the figures over directions", "known_error": "In our tests on 17 crystals with gaps over 1.5 eV in r²SCAN, a main entry was typically 15% from the one measured with infrared light and at worst 3 times it, in NaNO₂, and small entries were far rougher."}, "notes": ["The response has local fields but no excitons, and keeps r²SCAN's own gap, which is about 1.8 eV on its k-mesh, though a mesh can miss the band edges.", "d is half of χ⁽²⁾, in Voigt's notation with x along a, y along b and z normal to both. Symmetry, and Kleinman's at low frequency, gives the entries that aren't listed, and all change sign in the inverted crystal.", "A powder's d is Kurtz and Perry's root mean square over orientations, which ignores phase matching. The largest d is a size, without its sign.", "Miller's ratio is the powder's d over the cube of the mean linear susceptibility.", "The values leave out spin–orbit coupling.", "The remaining notes are on the crystal's structure and ground state.", "The gap in r²SCAN is typically 20 to 30% too narrow, by our tests.", "With spin–orbit coupling a gap in r²SCAN is usually too narrow, so it needn't be nearer the real one than the gap without."], "caution": "The crystal's structure or ground state is in some doubt; see the notes after the results.", "values": {"powder_d_pm_per_V": 1.23, "largest_d_with_pump_and_harmonic_polarised_alike_pm_per_V": 1.9, "light_polarised_for_that_d": "at θ = 82° from z and φ = 135° from x", "d_pm_per_V": {"d12": -1.33, "d11": -1.13, "d33": -0.9, "d13": 0.89, "d31": 0.74, "d32": 0.14}, "refractive_indices_for_light_polarised": {"at θ = 67° from z and φ = 0° from x": 1.987, "at θ = 23° from z and φ = 180° from x": 1.993, "along b": 2.008}, "miller_ratio_pm_per_V": 0.046}, "structure": {"cell": {"a": 12.545, "b": 7.163, "c": 12.637, "beta": 108.96}, "sites": [["Li", "4a", 0, 0.0018, 0], ["Li", "4a", 0.0149, 0.4807, 0.4997], ["Li", "4a", 0.0173, 0.333, 0.2], ["Li", "4a", 0.1866, 0.249, 0.9214], ["Li", "4a", 0.2069, 0.01, 0.6928], ["Li", "4a", 0.2886, 0.4183, 0.1873], ["As", "4a", 0.2501, 0.2443, 0.4528], ["S", "4a", 0.067, 0.2352, 0.3941], ["S", "4a", 0.1232, 0.2519, 0.0802], ["S", "4a", 0.3036, 0.4925, 0.3855], ["S", "4a", 0.3125, 0.0025, 0.8926], ["S", "4a", 0.314, 0.2533, 0.6343], ["I", "4a", 0.0063, 0.2505, 0.6951]], "relaxed_in": "r²SCAN", "starting_structure": "a calculated one from the Materials Cloud three-dimensional crystals database, as copied in the data set Massive Atomic Diversity"}, "ground_state": {"method": "r²SCAN", "program": "dft", "energy_above_hull_meV_per_atom": 0, "magnetic_order": "none"}, "notes_on_the_results": {"notes": ["The remaining notes are on the crystal's structure and ground state.", "The competing phase LiI in space group P6_3mc has its ions in tetrahedra, and isn't the usual form, which is rock salt."]}, "run_times": {"this_property": ["r²SCAN DFPT Raman tensors and χ⁽²⁾ with their ground state (26 atoms, 32 k-points, 75-point k-mesh for the density and further k-points of its own for the field's response): 15 min on 16 vCPUs (Intel Xeon)."]}}